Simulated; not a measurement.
{"series": "Exchange of hydroxide, oxide or water for C₆H₆O₂, to give Si(IV) with n × catecholate, at a net charge of −2", "what_changes": "the number of ligands, n", "about": "These values are gathered from the members' own records, and the series may have further members that aren't given here. A pair of members is compared in the methods that have both. The methods disagree on it if two put it in opposite orders, each by more than any stated margin, and it's otherwise too close to tell if one is within that margin. Signs are counted likewise. A percentage is null where the mean size is within the margin. Agreement between methods doesn't show that they're right.", "quantities": [{"quantity": "log₁₀ K of exchange, with 12 outer waters", "methods_and_checks": ["Single points in def2-TZVPD and SMD water, with any CCSD(T) in a local approximation (DLPNO) and near its basis limit, on B3LYP-D4's structures and vibrations of the lowest forms that a learned potential proposed, at 25 °C. Any CCSD(T) has ωB97M-V's outer waters. All methods share their arrangements, which scatter by about 6 kJ/mol a solute, so small differences between members may be chance. We found too few measured constants of this sort to check it. As a rough guide, this is the check of our binding constants. Against 553 binding constants that were measured, or follow from measured constants, ωB97M-V's values with 12 outer waters were 2.5 powers of ten off on average (50% of their mean size), with a mean error of +1.8."], "members": [{"member": "n = 1", "note": "[SiO₂(OH)₂]²⁻ + C₆H₆O₂ ⇌ [SiO(C₆H₄O₂)(OH)₂]²⁻ + H₂O.", "ωB97M-V": 0.9, "PBE0-D3(BJ)": 1.8, "r²SCAN-D4": 0.4, "CCSD(T)": 1.6}, {"member": "n = 2", "note": "[SiO(C₆H₄O₂)(OH)₂]²⁻ + C₆H₆O₂ ⇌ [Si(C₆H₄O₂)₂(OH)₂]²⁻ + H₂O.", "ωB97M-V": 9.2, "PBE0-D3(BJ)": 6.8, "r²SCAN-D4": 7.1}, {"member": "n = 3", "note": "[Si(C₆H₄O₂)₂(OH)₂]²⁻ + C₆H₆O₂ ⇌ [Si(C₆H₄O₂)₃]²⁻ + 2 H₂O.", "ωB97M-V": 9.3, "PBE0-D3(BJ)": 9.9, "r²SCAN-D4": 8.2}], "agreement": {"margin": 0.5, "all methods": {"on_each_member's_sign": {"agree": 2, "disagree": 0, "too_close_to_tell": 1}, "on_each_pair's_order": {"agree": 2, "disagree": 0, "too_close_to_tell": 1}}, "PBE0-D3(BJ) against ωB97M-V": {"on_each_member's_sign": {"agree": 3, "disagree": 0}, "on_each_pair's_order": {"agree": 2, "disagree": 0, "too_close_to_tell": 1}, "mean_difference": -0.3, "mean_absolute_difference_as_percent_of_the_mean_size": 20.1, "mean_absolute_difference_in_changes_between_members_as_percent_of_their_mean_size": 39.3}, "r²SCAN-D4 against ωB97M-V": {"on_each_member's_sign": {"agree": 2, "disagree": 0, "too_close_to_tell": 1}, "on_each_pair's_order": {"agree": 2, "disagree": 0, "too_close_to_tell": 1}, "mean_difference": -1.23, "mean_absolute_difference_as_percent_of_the_mean_size": 19.1, "mean_absolute_difference_in_changes_between_members_as_percent_of_their_mean_size": 19.0}}}, {"quantity": "log₁₀ K of exchange, with no outer waters", "methods_and_checks": ["Single points in def2-TZVPD and SMD water, with any CCSD(T) in a local approximation (DLPNO) and near its basis limit, on B3LYP-D4's structures and vibrations of the lowest forms that a learned potential proposed, at 25 °C. Each species' form was chosen by ωB97M-V, allowing for outer waters, and so needn't be its lowest without them, or in another method. We found too few measured constants of this sort to check it. As a rough guide, this is the check of our binding constants. Against 553 binding constants that were measured, or follow from measured constants, ωB97M-V's values with no outer waters were 9.3 powers of ten off on average (185% of their mean size), with a mean error of +9.3."], "members": [{"member": "n = 1", "note": "[SiO₂(OH)₂]²⁻ + C₆H₆O₂ ⇌ [SiO(C₆H₄O₂)(OH)₂]²⁻ + H₂O.", "ωB97M-V": 7.7, "PBE0-D3(BJ)": 8.8, "r²SCAN-D4": 9.3, "LC-ωPBE-D3(BJ)": 7.9, "CCSD(T)": 8.4}, {"member": "n = 2", "note": "[SiO(C₆H₄O₂)(OH)₂]²⁻ + C₆H₆O₂ ⇌ [Si(C₆H₄O₂)₂(OH)₂]²⁻ + H₂O.", "ωB97M-V": 11.5, "PBE0-D3(BJ)": 10.2, "r²SCAN-D4": 11.1, "LC-ωPBE-D3(BJ)": 11.6}, {"member": "n = 3", "note": "[Si(C₆H₄O₂)₂(OH)₂]²⁻ + C₆H₆O₂ ⇌ [Si(C₆H₄O₂)₃]²⁻ + 2 H₂O.", "ωB97M-V": 9.1, "PBE0-D3(BJ)": 9.3, "r²SCAN-D4": 8.8, "LC-ωPBE-D3(BJ)": 9.8}], "agreement": {"margin": 0.5, "all methods": {"on_each_member's_sign": {"agree": 3, "disagree": 0}, "on_each_pair's_order": {"agree": 2, "disagree": 0, "too_close_to_tell": 1}}, "PBE0-D3(BJ) against ωB97M-V": {"on_each_member's_sign": {"agree": 3, "disagree": 0}, "on_each_pair's_order": {"agree": 2, "disagree": 0, "too_close_to_tell": 1}, "mean_difference": 0.0, "mean_absolute_difference_as_percent_of_the_mean_size": 9.2, "mean_absolute_difference_in_changes_between_members_as_percent_of_their_mean_size": 63.2}, "r²SCAN-D4 against ωB97M-V": {"on_each_member's_sign": {"agree": 3, "disagree": 0}, "on_each_pair's_order": {"agree": 2, "disagree": 0, "too_close_to_tell": 1}, "mean_difference": 0.3, "mean_absolute_difference_as_percent_of_the_mean_size": 8.1, "mean_absolute_difference_in_changes_between_members_as_percent_of_their_mean_size": 52.6}, "LC-ωPBE-D3(BJ) against ωB97M-V": {"on_each_member's_sign": {"agree": 3, "disagree": 0}, "on_each_pair's_order": {"agree": 3, "disagree": 0}, "mean_difference": 0.333, "mean_absolute_difference_as_percent_of_the_mean_size": 3.5, "mean_absolute_difference_in_changes_between_members_as_percent_of_their_mean_size": 15.8}}}, {"quantity": "the product's shortest bond from the centre to that ligand, in Å", "methods_and_checks": ["B3LYP-D4 in C-PCM water, with no outer waters. Each species' form was chosen by ωB97M-V, allowing for outer waters, and so needn't be its lowest without them, or in another method."], "members": [{"member": "n = 1", "note": "In [SiO(C₆H₄O₂)(OH)₂]²⁻.", "B3LYP-D4": 1.691}, {"member": "n = 2", "note": "In [Si(C₆H₄O₂)₂(OH)₂]²⁻.", "B3LYP-D4": 1.82}, {"member": "n = 3", "note": "In [Si(C₆H₄O₂)₃]²⁻.", "B3LYP-D4": 1.799}]}]}